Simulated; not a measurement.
{"formula": "Sr2ZnIrO6", "space_group": "P-1", "property": "band gap and magnetic moments under pressure", "method": {"name": "r²SCAN, from cells of slightly less and more volume with the shape and atoms relaxed, at 0 K", "program": "dft", "known_error": "In our tests of r²SCAN on nine mostly stiff crystals without moments, the gap's dE/d ln V was on average 1.0 eV from the measured one and its dE/dP 7 meV per GPa, though a soft crystal's error per GPa can be many times that, and those tests say nothing of a magnet's slopes."}, "notes": ["The slopes leave out spin–orbit coupling, which can change them.", "The remaining notes are on the crystal's structure and ground state.", "The magnetic orders were compared without spin–orbit coupling, which is strong on Ir, and can change which is lowest.", "r²SCAN can choose the wrong magnetic order, or give one to a crystal that really has none."], "caution": "Some of these results are doubtful; see the notes after them.", "structure": {"cell": {"a": 5.549, "b": 5.554, "c": 5.59, "alpha": 60.51, "beta": 60.4, "gamma": 89.93}, "sites": [["Sr", "2i", 0.2484, 0.7484, 0.5006], ["Zn", "1a", 0, 0, 0], ["Ir", "1e", 0.5, 0.5, 0], ["O", "2i", 0.2172, 0.3005, 0.9987], ["O", "2i", 0.2474, 0.2741, 0.481], ["O", "2i", 0.3113, 0.7948, 0.9765]], "relaxed_in": "r²SCAN", "starting_structure": "a calculated one from the Alexandria database"}, "values": {"gap_slope_with_pressure_meV_per_GPa": null, "gap_slope_with_log_volume_eV": null, "least_direct_gap_slope_with_log_volume_eV": null, "log_moment_slope_with_log_volume": null, "hydrostatic_bulk_modulus_GPa": null}, "ground_state": {"method": "r²SCAN", "program": "dft", "energy_above_hull_meV_per_atom": 0, "band_gap_eV": 0.6, "band_gap_with_spin_orbit_eV": 0.56, "magnetic_order": "antiferromagnetic"}, "notes_on_the_results": {"notes": ["Under pressure the cell has a strain that costs next to nothing, so no slope is given.", "Its elastic constants didn't settle whether the structure is mechanically stable, and these results are for it with its symmetry kept.", "The remaining notes are on the crystal's structure and ground state.", "The crystal's relaxation began in space group C2/m with 10 atoms in the primitive cell, and didn't keep that symmetry.", "Without a U, the gap in r²SCAN of a compound with moments on an open d shell can be several times too narrow."]}, "run_times": {"this_property": ["r²SCAN relaxation in a fixed cell, 7 runs (20 atoms, 150 k-points, spin-polarised): from 21 s (1 step) to 66 s (9 steps) on 16 vCPUs (AMD EPYC), summing to 5.1 min."]}}